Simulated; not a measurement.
{"formula": "MgCo3MnO8", "space_group": "C2", "property": "band gap and magnetic moments under pressure", "method": {"name": "r²SCAN+U (U = 2.3 eV on Co and 1.7 eV on Mn), from cells of slightly less and more volume with the shape and atoms relaxed, at 0 K", "program": "dft", "known_error": "In our tests of r²SCAN on nine mostly stiff crystals without moments, the gap's dE/d ln V was on average 1.0 eV from the measured one and its dE/dP 7 meV per GPa, though a soft crystal's error per GPa can be many times that, and those tests say nothing of a magnet's slopes."}, "notes": ["The remaining notes are on the crystal's structure and ground state.", "In our tests on oxides, the gap in r²SCAN with a U missed measured ones by 0.5 eV on average, and was about as often too wide as too narrow.", "r²SCAN+U can choose the wrong magnetic order, or give one to a crystal that really has none."], "values": {"gap_slope_with_pressure_meV_per_GPa": 10.7, "gap_slope_with_log_volume_eV": -1.07, "least_direct_gap_slope_with_log_volume_eV": -1.07, "log_moment_slope_with_log_volume": 0.57, "hydrostatic_bulk_modulus_GPa": 100}, "structure": {"cell": {"a": 9.68, "b": 5.608, "c": 6.811, "beta": 134.11}, "sites": [["Mg", "2a", 0, 0, 0], ["Co", "2b", 0, 0.7515, 0.5], ["Co", "4c", 0.2395, 0.496, 0.4756], ["Mn", "2b", 0, 0.2427, 0.5], ["O", "4c", 0.0661, 0.2331, 0.2936], ["O", "4c", 0.0677, 0.7589, 0.2967], ["O", "4c", 0.1788, 0.9928, 0.7047], ["O", "4c", 0.1841, 0.4975, 0.6942]], "relaxed_in": "r²SCAN+U (U = 2.3 eV on Co and 1.7 eV on Mn)", "starting_structure": "a calculated one from the Materials Project"}, "ground_state": {"method": "r²SCAN+U", "program": "dft", "energy_above_hull_meV_per_atom": 79, "band_gap_eV": 1.36, "magnetic_order": "antiferromagnetic"}, "notes_on_the_results": {"notes": ["With 2% less and more volume (steps of 0.02 in ln V), and the shape and atoms relaxed, in the same magnetic order, the pressure changes by +2.11 and −1.90 GPa, which is a bulk modulus of 100 GPa. Each 1% of volume changes a by 0.18%, b by 0.15% and c by 0.26%, and the angles too.", "The r²SCAN+U gap changes by +22 meV when squeezed and by −21 meV when stretched, so dE/d ln V is −1.07 eV and dE/dP is 10.7 meV per GPa.", "The gap stays direct, so the least direct gap has nearly the same slope.", "The integral of the spin density's size, which is 0.39 μB per atom, changes by −1.12% when squeezed and by +1.16% when stretched, so d ln m/d ln V is 0.57.", "The remaining notes are on the crystal's structure and ground state.", "Another structure of this formula, one from the Materials Project in space group Cm, lies 11 meV per atom below the crystal."]}, "run_times": {"this_property": ["r²SCAN+U relaxation in a fixed cell, 9 runs (26 atoms, 168 k-points, spin-polarised): from 93 s (2 steps) to 3.2 min (5 steps) on 16 vCPUs (AMD EPYC), summing to 23 min.", "r²SCAN+U single point with band energies, 3 runs (26 atoms, 168 k-points, spin-polarised): from 74 s (bands at 70 k-points) to 2.1 min (bands at 96 k-points) on 16 vCPUs (AMD EPYC), summing to 4.7 min.", "Together these used 7.4 vCPU-hours."]}}